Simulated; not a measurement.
{"reaction": "InH2(NiPr2) → InH3 + iPrN=CMe2", "what": "β-Hydride elimination from NiPr2 in (diisopropylamido)dihydridoindium, in the gas", "ligands": {"NiPr2": "diisopropylamido"}, "about": "Each species is calculated as one uncharged molecule in vacuum, in its lowest form found, whatever its form in a real solid, liquid or vapour. Molecules are chosen to fill series, and some have never been made.", "series": ["β-Hydride elimination from NiPr2 in MH2(NiPr2), in the gas", "β-Hydride elimination from X in InH2X, in the gas", "β-Hydride elimination from NiPr2 in In(NiPr2)Z2, in the gas"], "method": {"program": "The DFT code, in Gaussian basis sets, with all electrons and scalar relativity (X2C).", "structures": "Shapes, conformers and spins were searched with the learned potential OrbMol-v2. The lowest few of each spin were then relaxed in PBE0-D3(BJ), which also gave the harmonic vibrations. That used x2c-TZVPPall on C and H, and the energies' basis on other atoms.", "energies": "Single points on those structures, each with a search for lower electronic states, in x2c-TZVPPall (quadruple zeta from K on) with added diffuse functions, and with no counterpoise correction. Open shells are unrestricted, and so is a singlet where that lowers it. Each species has the spin that is lowest in ωB97M-V, which is the main method. ωB97M(2) is a double hybrid.", "CCSD(T)": "On restricted Hartree–Fock orbitals, in x2c-TZVPPall, plus MP2's change on going to x2c-QZVPPall with added diffuse functions. Hf to Hg instead have cc-pwCVTZ-PP and cc-pwCVQZ-PP, with core potentials. The valence is correlated, with any shells just under it, and the rest is frozen. It isn't extrapolated to a complete basis.", "thermal_terms": "An ideal gas at 1 bar, of rigid rotors with PBE0-D3(BJ)'s unscaled harmonic vibrations. The entropy of modes under about 100 cm⁻¹ is damped by Grimme's formula. Only one conformer counts, so entropies and free energies of floppy molecules are rough. All the methods share these terms, and the spin–orbit shift.", "charges_and_bond_orders": "Intrinsic charges and spin populations come from the DFT code's own form of intrinsic atomic orbitals, and bond orders are Wiberg–Mayer indices in similar orbitals.", "spin_orbit_coupling": "Its shift is that of self-consistent two-component PBE0, in a triple-zeta basis with spin–orbit core potentials on heavy atoms. A light degenerate radical has its first-order lowering instead, and a free F, Cl or Br atom has its hydride's shift plus that lowering (an atom's from the DFT code's built-in PBE atom)."}, "check_against_measurements": "This kind of step is unchecked, as the check had no such case. On 16 measured enthalpies of reductive elimination (of H2, CH4, SiH4 or a halogen, mostly from groups 13 and 14), ωB97M-V is off by a mean of 11 kJ/mol (3.7%), and passes the marks that were set beforehand.", "check_of_the_search": "Of 139 random reactions that were searched again, with 2.5 times the effort and other random starts, 0 of 263 species and 2 of 32 saddles came out over 4 kJ/mol lower. The largest fall in a barrier was 41 kJ/mol (13%). The reaction enthalpies moved by a mean of 0.1 kJ/mol (0.04%). That leaves out 1 whose repeat hadn't ended.", "products_less_reactants": {"enthalpy_at_298_K_kJ_per_mol": {"ωB97M-V": 82.9, "PBE0-D3(BJ)": 88.8, "r²SCAN-D4": 84.6, "ωB97M(2)": 90.1, "CCSD(T)": 91.9}, "agreement": "The 5 values agree on its sign. They span 9 kJ/mol, or 11% of ωB97M-V's.", "its_parts_kJ_per_mol": {"ωB97M-V electronic energy": 102.8, "spin–orbit shift": -0.2, "PBE0-D3(BJ) zero-point energy": -23.5, "heating to 298 K": 3.8}, "PBE0-D3(BJ)_entropy_at_298_K_J_per_mol_K": 169, "ωB97M-V_Gibbs_energy_at_1_bar_kJ_per_mol": {"298 K": 32, "500 K": -2, "700 K": -36}, "D3(BJ)_dispersion's_part_of_PBE0's_value_kJ_per_mol": 17.0}, "barrier": {"path": "One step, in the reactant's spin, in which a hydrogen moves from the ligand's β carbon to the centre, through a four-membered ring. No other mechanism was searched, and one may be faster.", "search": "It's the lowest found in 24 tries with the learned potential OrbMol-v2, refined in PBE0-D3(BJ). Only the potential's own saddle, which lies close by, was followed downhill to both sides.", "check_against_measurements": "This reaction counts as unchecked, as the check had too few cases like it. A check on 9 measured activation energies (of β-hydride elimination from alkyls of B, Al and Ga, and of the decay of SiH4, Si2H6 and GeH4) missed its marks, as only 5 gave a saddle in PBE0. With ωB97M-V added for such saddles, 9 of the same cases give one, and ωB97M-V is off by a mean of 10 kJ/mol (6.3%), and most on Si2H6, whose saddle lies under its products. Its changes between like molecules are 83% off, and too few are clear for a verdict.", "from_the_separate_reactants_to_the_saddle_without_tunnelling": {"enthalpy_at_298_K_kJ_per_mol": {"ωB97M-V": 120.2, "PBE0-D3(BJ)": 115.9, "r²SCAN-D4": 104.1, "ωB97M(2)": 122.0, "CCSD(T)": 122.3}, "agreement": "The 5 values agree on its sign. They span 18 kJ/mol, or 15% of ωB97M-V's.", "its_parts_kJ_per_mol": {"ωB97M-V electronic energy": 135.8, "spin–orbit shift": 0.1, "PBE0-D3(BJ) zero-point energy": -14.3, "heating to 298 K": -1.5}, "PBE0-D3(BJ)_entropy_at_298_K_J_per_mol_K": -7, "ωB97M-V_Gibbs_energy_at_1_bar_kJ_per_mol": {"298 K": 122, "500 K": 123, "700 K": 123}, "D3(BJ)_dispersion's_part_of_PBE0's_value_kJ_per_mol": -0.2}, "saddle_in_PBE0-D3(BJ)": {"imaginary_wavenumber_cm⁻¹": 808, "breaking": [{"bond": "C–H", "length_Å": 1.615, "order": 0.33}, {"bond": "In–N", "length_Å": 2.257, "order": 0.49}], "forming": [{"bond": "In–H", "length_Å": 1.889, "order": 0.48}], "moving_hydrogen's_intrinsic_charge_e": -0.14, "centre's_intrinsic_charge_e": 0.57, "atoms_Å": "In 0.000 0.000 0.000; H 0.482 1.121 1.190; H -0.178 -0.049 -1.695; C 2.277 -2.248 -1.289; C 1.096 -2.889 -0.581; C 1.492 -4.291 -0.129; N 0.723 -2.062 0.563; C -0.490 -2.203 1.142; C -1.462 -3.297 0.781; C -0.535 -1.820 2.601; H 2.015 -1.276 -1.712; H 2.630 -2.880 -2.105; H 3.098 -2.105 -0.582; H 0.272 -2.974 -1.308; H 0.671 -4.821 0.352; H 1.822 -4.889 -0.981; H 2.315 -4.224 0.585; H -1.459 -1.007 0.652; H -1.506 -3.485 -0.290; H -1.153 -4.218 1.282; H -2.459 -3.043 1.136; H -1.550 -1.601 2.931; H 0.109 -0.966 2.804; H -0.149 -2.670 3.172"}}, "rates": {"method": "Transition-state theory for this one path, with no tunnelling or recrossing. It's capped where the step or its reverse would outrun the collisions of hard spheres 5 Å across. It's the forward rate alone, in the high-pressure limit, so a small molecule at a reactor's pressure can be far slower, and a surface far faster. The rates aren't checked against measurements, and an error of 10 kJ/mol changes one 8-fold at 300 °C. The methods share their entropies, whose error can be tenfold too, and isn't in the spread.", "200 °C": {"log10_of_the_rate_per_s": {"ωB97M-V": -0.5, "PBE0-D3(BJ)": -0.1, "r²SCAN-D4": 1.2, "ωB97M(2)": -0.7, "CCSD(T)": -0.8}, "spread_across_methods_in_powers_of_ten": 2.0, "in_ωB97M-V": {"set_by": "the saddle", "ΔH_kJ_per_mol": 120, "log10_of_the_prefactor_of_exp(−ΔH/RT)_per_s": 12.7}}, "300 °C": {"log10_of_the_rate_per_s": {"ωB97M-V": 1.9, "PBE0-D3(BJ)": 2.3, "r²SCAN-D4": 3.3, "ωB97M(2)": 1.7, "CCSD(T)": 1.7}, "spread_across_methods_in_powers_of_ten": 1.7, "in_ωB97M-V": {"set_by": "the saddle", "ΔH_kJ_per_mol": 120, "log10_of_the_prefactor_of_exp(−ΔH/RT)_per_s": 12.8}}, "400 °C": {"log10_of_the_rate_per_s": {"ωB97M-V": 3.6, "PBE0-D3(BJ)": 3.9, "r²SCAN-D4": 4.8, "ωB97M(2)": 3.5, "CCSD(T)": 3.4}, "spread_across_methods_in_powers_of_ten": 1.4, "in_ωB97M-V": {"set_by": "the saddle", "ΔH_kJ_per_mol": 120, "log10_of_the_prefactor_of_exp(−ΔH/RT)_per_s": 12.9}}}, "species": [{"species": "InH2(NiPr2)", "name": "(diisopropylamido)dihydridoindium", "formula": "C6H16InN", "spin": "singlet", "starts_relaxed": {"by the learned potential": 32, "by DFT, until clearly higher": 3}, "in_PBE0-D3(BJ)": {"bonds_to_the_centre": [{"ligand": "H", "count": 2, "distances_Å": {"In–H": 1.713}, "bond_order": 0.93, "relaxed_force_constant_N_per_m": 195, "ligand's_intrinsic_charge_e": -0.17}, {"ligand": "NiPr2", "count": 1, "distances_Å": {"In–N": 2.024}, "bond_order": 1.01, "relaxed_force_constant_N_per_m": 285, "ligand's_intrinsic_charge_e": -0.29}], "angles_degrees": {"H–In–H": [129], "H–In–N": [112, 119]}, "centre's_charge_e": {"intrinsic": 0.63, "Bader": 1.22}, "dipole_moment_D": 0.56, "highest_filled_level_eV": -5.9, "orbital_gap_eV": 4.72, "zero_point_energy_kJ_per_mol": 541.6, "entropy_at_298_K_J_per_mol_K": 446, "strongest_harmonic_infrared_bands_[cm⁻¹,km/mol]": [[569, 158], [1224, 122], [1830, 146], [1839, 178], [3122, 128]], "atoms_Å": "In 0.000 0.000 0.000; H 1.298 0.634 -0.920; H -0.598 0.498 1.531; C -0.914 -1.219 -3.177; C -0.751 -2.195 -2.018; C 0.639 -2.822 -2.035; N -1.046 -1.568 -0.738; C -2.153 -2.130 0.024; C -3.495 -1.984 -0.690; C -1.911 -3.579 0.439; H -1.920 -0.796 -3.185; H -0.735 -1.708 -4.138; H -0.199 -0.396 -3.086; H -1.473 -3.004 -2.171; H 0.744 -3.544 -1.224; H 0.835 -3.331 -2.982; H 1.405 -2.052 -1.907; H -2.220 -1.543 0.946; H -3.690 -0.936 -0.926; H -3.517 -2.551 -1.624; H -4.309 -2.354 -0.063; H -2.728 -3.943 1.066; H -0.979 -3.665 1.000; H -1.845 -4.240 -0.429"}}, {"species": "InH3", "name": "indium trihydride", "formula": "H3In", "spin": "singlet", "starts_relaxed": {"by the learned potential": 16, "by DFT, until clearly higher": 3}, "in_PBE0-D3(BJ)": {"bonds_to_the_centre": [{"ligand": "H", "count": 3, "distances_Å": {"In–H": 1.725}, "bond_order": 0.94, "relaxed_force_constant_N_per_m": 189, "ligand's_intrinsic_charge_e": -0.18}], "angles_degrees": {"H–In–H": [120]}, "centre's_charge_e": {"intrinsic": 0.55, "Bader": 1.1}, "dipole_moment_D": 0.0, "highest_filled_level_eV": -8.17, "orbital_gap_eV": 6.27, "zero_point_energy_kJ_per_mol": 43.5, "entropy_at_298_K_J_per_mol_K": 229, "strongest_harmonic_infrared_bands_[cm⁻¹,km/mol]": [[603, 333], [622, 185], [1812, 604]], "atoms_Å": "In 0.000 0.000 0.000; H -1.164 -0.651 -1.095; H 1.631 -0.562 -0.040; H -0.467 1.212 1.135"}}, {"species": "iPrN=CMe2", "name": "N-isopropyl-2-propanimine", "formula": "C6H13N", "smiles": "CC(C)=NC(C)C", "spin": "singlet"}], "run_times": ["search over shapes, conformers and spins, with the learned potential OrbMol-v2, 3 runs (4 to 24 atoms): 14 to 192 s each on 4 vCPUs (AMD EPYC).", "PBE0-D3(BJ) relaxations and vibrations, in the DFT code, 2 runs (20 to 24 atoms): 37 to 323 s each on 8 vCPUs (AMD EPYC).", "single points in four functionals, with PBE0's charges and bond orders, in the DFT code, 3 runs (20 to 24 atoms): 65 to 187 s each on 8 vCPUs (AMD EPYC).", "PBE0-D3(BJ) relaxations and vibrations, in the DFT code (4 atoms): 63 s on 4 vCPUs (AMD EPYC).", "single points in four functionals, with PBE0's charges and bond orders, in the DFT code (4 atoms): 23 s on 4 vCPUs (AMD EPYC).", "PBE0 single points without and with spin–orbit coupling, in the DFT code, 2 runs (24 atoms): 20 to 22 s each on 8 vCPUs (AMD EPYC).", "CCSD(T) in a triple-zeta basis, and MP2 in a quadruple-zeta one, in the DFT code, 2 runs (24 atoms): 416 to 560 s each on 32 vCPUs (AMD EPYC, Intel Xeon).", "PBE0 single points without and with spin–orbit coupling, in the DFT code, 2 runs (4 to 20 atoms): 5 to 14 s each on 4 vCPUs (AMD EPYC).", "CCSD(T) in a triple-zeta basis, and MP2 in a quadruple-zeta one, in the DFT code (4 atoms): 9 s on 4 vCPUs (AMD EPYC).", "CCSD(T) in a triple-zeta basis, and MP2 in a quadruple-zeta one, in the DFT code (20 atoms): 142 s on 16 vCPUs (AMD EPYC).", "search for the saddle point, with the learned potential OrbMol-v2 (24 atoms): 483 s on 4 vCPUs (AMD EPYC).", "PBE0-D3(BJ) saddle search and vibrations, in the DFT code (24 atoms): 294 s on 8 vCPUs (AMD EPYC)."]}